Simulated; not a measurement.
{"title": "SiH₃CH₃(g) → SiH₂CH₃* + H*, at neighbouring atoms of two dimers in one row (bare Ge and bare Ge) on Ge(001)-2×1", "sort": "dissociative adsorption", "process": "epitaxy on Ge from the vapour, or its doping, pretreatment or contamination", "equation": "SiH₃CH₃(g) → SiH₂CH₃* + H*", "surface": "Ge(001)-2×1: rows of dimers, eight to a cell. It is clean. The site is neighbouring atoms of two dimers in one row (Ge and Ge), which are bare. In the equation, * marks a group on the surface.", "molecules": ["methylsilane"], "series": [{"series": "dissociative adsorption, as the crystal changes (reaction: SiH₃CH₃(g) → SiH₂CH₃* + H*; face: (001)-2×1; cover of the other sites: none; site: neighbouring atoms of two dimers in one row)", "what_changes": "the crystal", "here": "Ge, at neighbouring atoms of two dimers in one row (bare Ge and bare Ge)"}, {"series": "dissociative adsorption, as the reaction changes (crystal: Ge; face: (001)-2×1; cover of the other sites: none; at neighbouring atoms of two dimers in one row (bare Ge and bare Ge))", "what_changes": "the reaction", "here": "SiH₃CH₃(g) → SiH₂CH₃* + H*"}, {"series": "dissociative adsorption, as the site changes (reaction: SiH₃CH₃(g) → SiH₂CH₃* + H*; crystal: Ge; face: (001)-2×1; cover of the other sites: none)", "what_changes": "the site", "here": "at neighbouring atoms of two dimers in one row (bare Ge and bare Ge)"}, {"series": "dissociative adsorption, as the site's atoms change (reaction: SiH₃CH₃(g) → SiH₂CH₃* + H*; crystal: Ge; face: (001)-2×1; cover of the other sites: none; site: neighbouring atoms of two dimers in one row)", "what_changes": "the site's atoms", "here": "at neighbouring atoms of two dimers in one row (bare Ge and bare Ge)"}], "method": {"slab": "The slab has 7 atomic layers, and was built at the bulk's r²SCAN+rVV10 lattice constants. Its lowest two layers are held, as is the underside's ending of H. The top's reconstruction and cover were chosen, and weren't tested against others. For this record DFT relaxed all but the 64 held atoms of the slab's 144 (Ge₁₁₂H₃₂), in a periodic cell of 16.00 by 16.00 Å at 90° (2.56 nm²) that is 27.5 Å high.", "dft": "Plane-wave PAW DFT in our DFT code, with a cutoff of 510 eV (around which the plane waves fade out), the single k-point (0.25, 0.25), Gaussian smearing of 0.02 eV and a dipole correction. Each gas is one molecule in a box, at the same cutoff. Structures were converged on r²SCAN+rVV10's own forces, to 0.03 eV/Å unless a doubt says otherwise, by our optimiser, in which a learned potential only chooses the next point. Each energy is then a single point with a search for lower electronic states, magnetic ones included. The values in HSE06-D3(BJ), rev-vdW-DF2 and RPBE are such single points on r²SCAN+rVV10's structures, and not those methods' own minima or saddles. RPBE has no dispersion term, so can put a state that dispersion binds, as it does a large adsorbed molecule, far too high.", "search": "Paths were searched with the potential PET-MAD (PET-MAD-S 1.6, learned from r²SCAN without spin), with D3(BJ) added. From 2 choices of reacting atoms it relaxed 112 poses with the bonds half made, tried to climb from 21 of them to saddles, and drove the bonds from 10 other starts, and found 12 paths, repeats included. 4 of the lowest paths were then tried in DFT. The record gives one that runs downhill from the gas if there is one, and otherwise the lowest, preferring those without side reactions. Each saddle has a negative curvature in DFT, and was followed down on both sides. A lower path, or another reaction altogether, may exist. Any barrier between the gas and the path's start wasn't searched for in DFT.", "zero_point_terms": "They are harmonic, from the vibrations of 15 atoms at and around the reacting bonds, with all the others held. Each is for r²SCAN+rVV10's own states, and needn't suit a method whose value is between others.", "warnings": "The optimiser's points go through the program's interface for dynamics, which can warn of a trajectory's energy whenever the search jumps to an unrelated structure. A real change of electronic state at a given structure shows against its single point, and is then listed as a doubt."}, "known_errors": ["This sort of step missed our check against measurements. Against 3 measured activation energies of hydrides' and HCl's sticking on Si(001) and Ge(001), with zero-point terms added and the lowest of our mechanisms for each, r²SCAN+rVV10 was off by 0.33 eV on average (98% of their mean size), and too low in each. On the same structures the error was 0.26 eV (77%) in HSE06-D3(BJ), 0.21 eV (62%) in rev-vdW-DF2, 0.19 eV (57%) in RPBE. An apparent activation energy of sticking is only a rough measure of the saddle's energy from the gas.", "In 94 random steps of this kind, a second search with two to four times the tries found a path more than 0.1 eV lower, or one with no barrier, in 6, where barriers averaged 1.0 eV. Six slower ones hadn't ended, and neither search can find a mechanism that wasn't among its routes.", "On our structures, mostly of non-metals, VASP's single points repeated 133 of r²SCAN+rVV10's barriers to 0.008 eV on average (1% of their mean size), and 159 reaction energies to 0.012 eV (1%). A finer k-mesh moved such values by under 0.01 eV on average (under 1%), and by 0.17 eV at most.", "Energies are electronic ones, extrapolated to no smearing, with no zero-point, thermal or entropy terms and no spin–orbit coupling. They hold for this slab and coverage, and the slab's size wasn't varied for this case."], "reacting_bonds": {"site_and_mechanism": "SiH₂CH₃ goes to a surface Ge atom and H to the other", "bonds_to_form": ["Si145–Ge15", "H150–Ge11"], "bonds_to_break": ["Si145–H150"]}, "outcome": "One saddle was found on the path.", "values": [{"quantity": "barrier", "definition": "The energy of the saddle less that of the path's start.", "eV": {"r²SCAN+rVV10": 0.63, "HSE06-D3(BJ)": 0.73, "rev-vdW-DF2": 0.65, "RPBE": 0.69}, "agreement": "The slab's 3 methods with dispersion span 0.10 eV, or 16% of r²SCAN+rVV10's value.", "zero_point_term_to_add_eV": {"r²SCAN+rVV10": -0.06}}, {"quantity": "saddle's energy from the gas", "definition": "The energy of the saddle less that of the reactants apart. It's negative where the saddle lies below the gas's level.", "eV": {"r²SCAN+rVV10": 0.15, "HSE06-D3(BJ)": 0.14, "rev-vdW-DF2": 0.25, "RPBE": 0.78}, "agreement": "The slab's 3 methods with dispersion agree on the sign, and span 0.11 eV, or 73% of r²SCAN+rVV10's value. RPBE, without dispersion, has the same sign as r²SCAN+rVV10.", "zero_point_term_to_add_eV": {"r²SCAN+rVV10": -0.05}}, {"quantity": "reverse barrier", "definition": "The energy of the saddle less that of the path's end.", "eV": {"r²SCAN+rVV10": 1.59, "HSE06-D3(BJ)": 1.64, "rev-vdW-DF2": 1.34, "RPBE": 1.37}, "agreement": "The slab's 3 methods with dispersion span 0.30 eV, or 19% of r²SCAN+rVV10's value.", "zero_point_term_to_add_eV": {"r²SCAN+rVV10": -0.07}}, {"quantity": "largest rise", "definition": "Each method's own largest rise from one state to a later one, between the reactants and the products, among the states that it calculated. In r²SCAN+rVV10 it's from the path's start to the saddle.", "eV": {"r²SCAN+rVV10": 0.63, "HSE06-D3(BJ)": 0.73, "rev-vdW-DF2": 0.65, "RPBE": 0.78}, "agreement": "The slab's 3 methods with dispersion span 0.10 eV, or 16% of r²SCAN+rVV10's value.", "zero_point_term_to_add_eV": {"r²SCAN+rVV10": -0.06}}, {"quantity": "adsorption energy", "definition": "The energy of the path's start less that of the reactants apart. It's negative where the gas binds, before it reacts. Only places near the reacting sites were searched.", "eV": {"r²SCAN+rVV10": -0.48, "HSE06-D3(BJ)": -0.58, "rev-vdW-DF2": -0.4, "RPBE": 0.09}, "agreement": "The slab's 3 methods with dispersion agree on the sign, and span 0.18 eV, or 37% of r²SCAN+rVV10's value. RPBE, without dispersion, has the opposite sign to r²SCAN+rVV10.", "zero_point_term_to_add_eV": {"r²SCAN+rVV10": 0.01}}, {"quantity": "reaction energy", "definition": "The energy of the path's end less that of the reactants apart. It's negative where the step releases energy. The product is the minimum in which this path ends, and may not be the lowest.", "eV": {"r²SCAN+rVV10": -1.44, "HSE06-D3(BJ)": -1.5, "rev-vdW-DF2": -1.09, "RPBE": -0.58}, "agreement": "The slab's 3 methods with dispersion agree on the sign, and span 0.41 eV, or 28% of r²SCAN+rVV10's value. RPBE, without dispersion, has the same sign as r²SCAN+rVV10.", "zero_point_term_to_add_eV": {"r²SCAN+rVV10": 0.02}}], "rate_constants": {"about": "log₁₀ of rates in s⁻¹ over one saddle at one site, by harmonic transition-state theory. Each takes its method's energies, and r²SCAN+rVV10's quantum vibrations of the atoms that the zero-point terms cover, with those under 50 cm⁻¹ raised to that. The spread is that of the methods with dispersion. It isn't the whole error, since tunnelling, other paths, anharmonic motion and the other atoms' entropy are left out. None is given where a barrier is too low for the theory, or from a molecule that the method binds by under 3kT. They haven't been checked against measurements, and aren't rates of growth or etching.", "tables": [{"of": "From the gas over the saddle. It's for a free site and an ideal gas at 1 Torr, and holds while adsorbed molecules mostly desorb again. None is given where they would mostly fill the site.", "rates": [{"celsius": 300, "log10_per_second": {"r²SCAN+rVV10": 0.6, "HSE06-D3(BJ)": 0.6, "rev-vdW-DF2": -0.3, "RPBE": -5.0}, "spread_in_decades": 0.9}, {"celsius": 400, "log10_per_second": {"r²SCAN+rVV10": 0.8, "HSE06-D3(BJ)": 0.8, "rev-vdW-DF2": 0.0, "RPBE": -3.9}, "spread_in_decades": 0.8}, {"celsius": 500, "log10_per_second": {"r²SCAN+rVV10": 1.0, "HSE06-D3(BJ)": 1.0, "rev-vdW-DF2": 0.3, "RPBE": -3.1}, "spread_in_decades": 0.7}]}, {"of": "From the path's start over the saddle. The molecule can desorb instead, so this doesn't rank gases by how readily they react.", "rates": [{"celsius": 300, "log10_per_second": {"r²SCAN+rVV10": 7.1, "HSE06-D3(BJ)": 6.2, "rev-vdW-DF2": 6.9, "RPBE": null}, "spread_in_decades": 0.9}, {"celsius": 400, "log10_per_second": {"r²SCAN+rVV10": 7.8, "HSE06-D3(BJ)": 7.1, "rev-vdW-DF2": 7.7, "RPBE": null}, "spread_in_decades": 0.7}, {"celsius": 500, "log10_per_second": {"r²SCAN+rVV10": 8.4, "HSE06-D3(BJ)": 7.8, "rev-vdW-DF2": 8.2, "RPBE": null}, "spread_in_decades": 0.6}]}, {"of": "Backwards from the path's end over the saddle.", "rates": [{"celsius": 300, "log10_per_second": {"r²SCAN+rVV10": -0.5, "HSE06-D3(BJ)": -0.9, "rev-vdW-DF2": 1.7, "RPBE": 1.5}, "spread_in_decades": 2.6}, {"celsius": 400, "log10_per_second": {"r²SCAN+rVV10": 1.5, "HSE06-D3(BJ)": 1.1, "rev-vdW-DF2": 3.4, "RPBE": 3.2}, "spread_in_decades": 2.3}, {"celsius": 500, "log10_per_second": {"r²SCAN+rVV10": 3.0, "HSE06-D3(BJ)": 2.7, "rev-vdW-DF2": 4.7, "RPBE": 4.5}, "spread_in_decades": 2.0}]}]}, "notes": ["HSE06-D3(BJ)'s values are less sure, since the program warned of the path's start (dispersion reference change)."], "states": {"about": "All of these are r²SCAN+rVV10's, unless a key names another method. An atom's number is its place in the cell, and a bonded neighbour is any atom within about 1.3 times the sum of the covalent radii, which at a saddle can be a mere contact. Energies count from the surface before the step, with any arriving gas far away. An imaginary wavenumber is from DFT's curvature along a direction that the optimiser's model gave, so its size is a lower limit. Stiff vibrations are the harmonic ones above 1300 cm⁻¹, of the atoms around the reacting bonds alone. Bader's charges are left out where their basins were doubtful, and on a slab with covalent bonds between like atoms, where their signs can mislead. Löwdin's are on another scale, and are too positive by the electrons that their orbitals miss, as their mean shows. A slab's gap and edges are those of the whole thin slab at its k-points, surface states and underside included, so they aren't the material's own. Those points omit Γ, so they can overstate even the slab's gap, and serve only to compare states. Where a molecule has no bound empty level, its LUMO is a state of its box. The dipole is the whole cell's, and is positive where its positive end is on top.", "in_order": [{"state": "the surface before the step", "is": "a minimum", "bonded_neighbours_Å": {"Ge11": "Ge27 2.44, Ge23 2.44, Ge12 2.53", "Ge15": "Ge27 2.53, Ge16 2.53, Ge31 2.53"}, "loewdin_charges_e": {"Ge11": 0.2, "Ge15": -0.09, "mean of all atoms": 0.03}, "gap_eV": {"r²SCAN+rVV10": 0.72, "HSE06-D3(BJ)": 1.07}, "band_edges_from_the_vacuum_eV": {"r²SCAN+rVV10": {"highest_filled": -5.14, "lowest_empty": -4.41}, "HSE06-D3(BJ)": {"highest_filled": -5.23, "lowest_empty": -4.15}}, "dipole_e_Å": -0.1}, {"state": "the arriving gas", "is": "a molecule of SiCH₆", "lengths_Å": {"Si145–H150": 1.48}, "stiff_vibrations_per_cm": [1457, 1458, 2216, 2217, 2221, 3039, 3117, 3118], "bonded_neighbours_Å": {"Si145": "H152 1.48, H151 1.48, H150 1.48, C146 1.87", "H150": "Si145 1.48"}, "loewdin_charges_e": {"Si145": 0.74, "H150": -0.1, "mean of all atoms": 0.04}, "homo_lumo_gap_eV": {"r²SCAN+rVV10": 8.06, "HSE06-D3(BJ)": 8.33}}, {"state": "the path's start", "is": "a minimum", "energy_eV": -0.48, "lengths_Å": {"Si145–Ge15": 4.19, "H150–Ge11": 1.93, "Si145–H150": 1.54}, "stiff_vibrations_per_cm": [1440, 1441, 1893, 2232, 2255, 3021, 3104, 3106], "bonded_neighbours_Å": {"Ge11": "H150 1.93, Ge23 2.46, Ge27 2.46, Ge12 2.57", "Ge15": "Ge31 2.52, Ge16 2.52, Ge27 2.53", "Si145": "H151 1.48, H152 1.48, H150 1.54, C146 1.85", "H150": "Si145 1.54, Ge11 1.93"}, "loewdin_charges_e": {"Ge11": 0.18, "Ge15": -0.14, "Si145": 0.82, "H150": -0.1, "mean of all atoms": 0.03}, "gap_eV": {"r²SCAN+rVV10": 0.74, "HSE06-D3(BJ)": 1.09}, "dipole_e_Å": 0.24}, {"state": "the saddle", "is": "a saddle", "energy_eV": 0.15, "lengths_Å": {"Si145–Ge15": 2.8, "H150–Ge11": 1.79, "Si145–H150": 1.74}, "angles_deg": {"H150–Si145–Ge15": 74, "Si145–H150–Ge11": 170}, "imaginary_wavenumber_per_cm": 314, "stiff_vibrations_per_cm": [1321, 1442, 1443, 2132, 2169, 3023, 3096, 3106], "bonded_neighbours_Å": {"Ge11": "H150 1.79, Ge27 2.43, Ge23 2.52, Ge12 2.58", "Ge15": "Ge27 2.44, Ge16 2.50, Ge31 2.53, Si145 2.80", "Si145": "H151 1.49, H152 1.50, H150 1.74, C146 1.87, Ge15 2.80", "H150": "Si145 1.74, Ge11 1.79"}, "loewdin_charges_e": {"Ge11": 0.13, "Ge15": -0.07, "Si145": 0.7, "H150": -0.09, "mean of all atoms": 0.03}, "gap_eV": {"r²SCAN+rVV10": 0.75, "HSE06-D3(BJ)": 1.1}, "dipole_e_Å": -0.06}, {"state": "the path's end", "is": "a minimum", "energy_eV": -1.44, "lengths_Å": {"Si145–Ge15": 2.38, "H150–Ge11": 1.55, "Si145–H150": 3.99}, "stiff_vibrations_per_cm": [1442, 1448, 2016, 2198, 2207, 3017, 3091, 3104], "bonded_neighbours_Å": {"Ge11": "H150 1.55, Ge27 2.46, Ge23 2.46, Ge12 2.58", "Ge15": "Si145 2.38, Ge31 2.45, Ge27 2.46, Ge16 2.50", "Si145": "H152 1.49, H151 1.49, C146 1.87, Ge15 2.38", "H150": "Ge11 1.55"}, "loewdin_charges_e": {"Ge11": 0.06, "Ge15": -0.04, "Si145": 0.65, "H150": -0.03, "mean of all atoms": 0.03}, "gap_eV": {"r²SCAN+rVV10": 0.73, "HSE06-D3(BJ)": 1.07}, "dipole_e_Å": 0.02}]}, "structures": {"about": "Positions in Å of the reacting groups and the atoms that hold them, with the vacuum along +z. The slab is periodic in its plane, so two bonded atoms may be printed a cell apart. The minima and saddles are r²SCAN+rVV10's.", "the path's start": "Ge11 8.93 8.00 15.01; Ge12 11.38 8.00 15.77; Ge15 8.63 12.01 15.72; Ge16 11.02 12.00 14.90; Ge23 8.10 5.87 14.10; Ge27 8.10 10.13 14.11; Ge31 8.09 13.88 14.12; Si145 7.85 8.60 18.03; C146 6.28 9.59 17.94; H147 6.14 10.16 18.86; H148 6.32 10.30 17.11; H149 5.42 8.94 17.79; H150 8.02 7.84 16.70; H151 9.07 9.42 18.20; H152 7.82 7.52 19.04", "the saddle": "Ge11 8.90 8.15 15.20; Ge12 11.41 8.04 15.78; Ge15 8.68 11.79 15.47; Ge16 11.10 11.96 14.87; Ge23 8.09 5.96 14.25; Ge27 8.13 10.03 13.86; Ge31 8.06 13.88 14.19; Si145 7.90 10.36 17.75; C146 6.07 10.58 17.45; H147 5.54 10.58 18.40; H148 5.85 11.51 16.92; H149 5.68 9.75 16.86; H150 8.43 9.17 16.60; H151 8.51 11.50 18.50; H152 8.09 9.24 18.72", "the path's end": "Ge11 8.80 7.98 15.37; Ge12 11.35 7.99 15.80; Ge15 8.72 11.99 15.30; Ge16 11.19 11.98 14.88; Ge23 8.12 5.96 14.15; Ge27 8.09 9.95 14.07; Ge31 8.06 14.00 14.05; Si145 7.94 11.93 17.54; C146 6.10 11.62 17.48; H147 5.67 11.55 18.48; H148 5.59 12.44 16.95; H149 5.88 10.69 16.95; H150 8.07 8.02 16.73; H151 8.25 13.22 18.21; H152 8.65 10.83 18.25"}, "run_times": ["relaxations with the learned potential PET-MAD and D3(BJ) (144 atoms): 27 s on 8 vCPUs (AMD EPYC).", "r²SCAN+rVV10 relaxation in our DFT code, with the learned potential PET-MAD choosing the steps, 8 runs (144 to 154 atoms): 70 to 1,215 s each on 16 vCPUs (AMD EPYC, Intel Xeon).", "r²SCAN+rVV10 single point in our DFT code, with a search for lower electronic states, 9 runs (144 to 152 atoms): 153 to 852 s each on 16 vCPUs (AMD EPYC, Intel Xeon).", "search for the step's paths with the learned potential PET-MAD and D3(BJ) (152 atoms): 4,401 s on 16 vCPUs (AMD EPYC).", "r²SCAN+rVV10 relaxation of a molecule in our DFT code, with the learned potential PET-MAD choosing the steps (8 atoms): 19 s on 8 vCPUs (AMD EPYC).", "r²SCAN+rVV10 single point of a molecule in our DFT code, with a search for lower electronic states (8 atoms): 18 s on 8 vCPUs (AMD EPYC).", "r²SCAN+rVV10 search for saddles and their ends in our DFT code, with the learned potential PET-MAD choosing the steps (152 atoms): 3,995 s on 16 vCPUs (AMD EPYC).", "rev-vdW-DF2 single point of a molecule in our DFT code, with a search for lower electronic states (8 atoms): 14 s on 8 vCPUs (AMD EPYC).", "RPBE single point of a molecule in our DFT code, with a search for lower electronic states (8 atoms): 9 s on 8 vCPUs (AMD EPYC).", "HSE06-D3(BJ) single point of a molecule in our DFT code, with a search for lower electronic states (8 atoms): 14 s on 8 vCPUs (AMD EPYC).", "rev-vdW-DF2 single point in our DFT code, with a search for lower electronic states (144 atoms): 159 s on 16 vCPUs (AMD EPYC).", "RPBE single point in our DFT code, with a search for lower electronic states (144 atoms): 130 s on 16 vCPUs (AMD EPYC).", "HSE06-D3(BJ) single point in our DFT code, with a search for lower electronic states (144 atoms): 44 s on one H200.", "rev-vdW-DF2 single points on 3 structures in our DFT code, with a search for lower electronic states (152 atoms): 860 s on 16 vCPUs (AMD EPYC).", "RPBE single points on 3 structures in our DFT code, with a search for lower electronic states (152 atoms): 778 s on 16 vCPUs (AMD EPYC).", "HSE06-D3(BJ) single points on 3 structures in our DFT code, with a search for lower electronic states (152 atoms): 130 s on one H200.", "r²SCAN+rVV10 force constants by finite differences in our DFT code, 4 runs (144 to 152 atoms): 954 to 4,166 s each on 16 vCPUs (AMD EPYC, Intel Xeon).", "r²SCAN+rVV10 force constants by finite differences in our DFT code (8 atoms): 98 s on 8 vCPUs (AMD EPYC)."]}